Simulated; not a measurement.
{"formula": "CaSi2O5", "space_group": "C2/c", "property": "the volume at which its energy is least, and the bulk modulus", "method": {"name": "AFQMC on the volume, starting from the crystal as relaxed in r²SCAN", "program": "Our DFT code; VASP 6.6.1", "by_quantity": ["bulk modulus: AFQMC, under hydrostatic pressure; in a supercell of 16 atoms, carried to the infinite crystal by the RPA", "volume: AFQMC; in a supercell of 16 atoms, carried to the infinite crystal by the RPA"], "in_general": "Auxiliary-field quantum Monte Carlo (AFQMC), without a constraint, in a supercell of up to 168 electrons, carried to the infinite crystal by Hartree–Fock and the random-phase approximation (RPA). It takes three volumes, without vibrations. For twelve simple crystals its volumes lay 0.9% above the measurements in Goldzak et al. (2022) on average, and r²SCAN's 1.2%. Its bulk moduli missed by 2% (at most 8%), and r²SCAN's by 3%. Our DFT code does the random walk, with harder atomic datasets than a ground state's, at their own cutoff. VASP gives Hartree–Fock and the RPA. Our own scripts choose the supercells, extrapolate in the basis and the k-mesh, and add the parts.", "caveats": ["Our DFT code calculated the energy by auxiliary-field quantum Monte Carlo (AFQMC) at 9.08, 10.04 and 11.10 Å³ per atom, in a supercell of 16 atoms at one k-point, with a basis made from PBEsol's orbitals. VASP carried it to the infinite crystal by the random-phase approximation (RPA) on Hartree–Fock orbitals. The cell's shape changes as it does under a slight pressure in r²SCAN. At each volume, r²SCAN relaxed the atoms.", "The errors are judged from the walk's noise, and from our tests on other crystals against measurements and in larger supercells."]}, "notes": ["Our DFT code calculated the energy by auxiliary-field quantum Monte Carlo (AFQMC) at 9.08, 10.04 and 11.10 Å³ per atom, in a supercell of 16 atoms at one k-point, with a basis made from PBEsol's orbitals. VASP carried it to the infinite crystal by the random-phase approximation (RPA) on Hartree–Fock orbitals. The cell's shape changes as it does under a slight pressure in r²SCAN. At each volume, r²SCAN relaxed the atoms.", "The errors are judged from the walk's noise, and from our tests on other crystals against measurements and in larger supercells. The curve's shape is r²SCAN's: the volume takes only its slope from AFQMC, and the bulk modulus its curvature too."], "values": {"volume_by_AFQMC_in_Å³_per_atom": 10.05, "correction_by_AFQMC_to_the_volume_in_%": 0.1, "bulk_modulus_by_AFQMC_in_GPa": 175}, "structure": {"cell": {"a": 6.355, "b": 8.393, "c": 6.561, "beta": 113.35}, "sites": [["Ca", "4e", 0, 0.3286, 0.25], ["Si", "4a", 0, 0, 0], ["Si", "4e", 0, 0.6857, 0.25], ["O", "4e", 0, 0.0593, 0.25], ["O", "8f", 0.0957, 0.2003, 0.6037], ["O", "8f", 0.1977, 0.4332, 0.9129]], "relaxed_in": "r²SCAN", "starting_structure": "a guess that was made from an entry of the Crystallography Open Database, and that a learned potential may have relaxed"}, "notes_on_the_results": {"notes": ["Volume by AFQMC: 10.05 ± 0.11 Å³ per atom, with the atoms at rest, which is 0.1% larger than r²SCAN's 10.04. The difference is no more than the error, so it doesn't settle which volume is the larger.", "Bulk modulus by AFQMC: 175 ± 12 GPa, at that volume. On the same path r²SCAN gives 175 GPa, at its own volume.", "From the smallest volume to the largest, AFQMC's energy changes by −9 meV per atom, and r²SCAN's by −7. Of AFQMC's, Hartree–Fock gives 0, the RPA's correlation 25 and the walk −34.", "Found in the same way, and set against r²SCAN's, the volume with Hartree–Fock alone is about the same, and with the RPA on Hartree–Fock orbitals it is about 1% smaller."], "on_the_method": {"uncertainty_of_the_calculation": {"bulk modulus": "12 GPa", "volume": "0.11 Å³ per atom"}}}, "run_times": {"this_calculation": ["Our DFT code, PBEsol ground state (16 atoms, 18 k-points): 5 s on 4 vCPUs (AMD EPYC).", "Our DFT code, r²SCAN relaxation in a fixed cell, 7 runs (16 atoms, 294 k-points): from 8 s (1 step) to 38 s (5 steps) on 16 vCPUs, summing to 2.4 min.", "Our DFT code, free-projection AFQMC energy with its PBEsol orbitals, 3 runs (16 atoms, 1 k-point, 92 correlated electrons, 299 orbitals): from 13 min to 21 min (both of those: statistical error of 0.5 meV per atom) on 32 vCPUs (AMD EPYC), summing to 51 min."]}}